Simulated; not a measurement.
{"material": "TiN(001) on Y₂Si₂O₇(111) (thortveitite structure)", "family": "metal films on oxides and halides", "design": {"metal": "TiN(001)", "substrate": "Y2Si2O7(111)"}, "interface": "TiN(001) on Y₂Si₂O₇(111) (thortveitite structure)", "metal_structure": "rock salt", "model": "A clean film on a clean face, at 0 K. It is strained to a common cell with at least six of its atoms to a layer, and never to a smaller one or a multiple of that, even where the two lattices match, so it usually meets the face at many different sites. The work of adhesion is the work to part them, or twice the metal's surface energy if that is less. The contact angle follows from it by the Young–Dupré equation.", "method": "r²SCAN+rVV10 with PAW at 450 eV, in the DFT code. The learned potential PET-MAD searched for the face's reconstruction and the film's placing, and DFT relaxed the lowest that it found, with the ceramic's lower half held and the film's outer layers rigid. There is no dipole correction. Each material's crystal and surface energy, and an insulator's band edges, were calculated once beforehand, and aren't among this design's timed runs.", "check_against_measurements": {"summary": "The work of adhesion was compared with published wetting, mostly read at second hand (Harding 1970, Ogino 1973, Li 1992, Gladkikh 2015, and others). Nearly all is of liquid drops, whose works were divided by 0.78, the median ratio of the liquids' measured tensions to the calculated surface energies. On 46 pairs, changes were 0.73 J/m² off, against 0.84 for predicting none, but changes of substrate alone were no better than predicting none, and Fe, Co and Ni on silica came out about 1 J/m² too low. So the least change is supported only for a change of metal. A single contact angle, fitted to all pairs, does better, at 0.60. Pairs that reacted in the laboratory were left out, though some are allowed here, such as Ti on MgO. The angle was not scored, and the height and the barrier are unchecked. Three pairs that were found later, on Y₂O₃ and BaTiO₃, were missed by 0.4 to 0.6 J/m², and leave those figures nearly as they are. Only 16 of the listed crystals were compared, so the rest are unchecked, as are films of Sb, Bi and compounds.", "properties": {"work of adhesion": {"bar": "missed, with an error in a change of 0.73 J/m² where at most 0.45 was allowed, and 73% of signs right where 80% were needed", "least_change_taken_as_resolved": "0.8 J/m²"}}, "failed": {"a work of adhesion's change between two substrates": "an error in a change of 0.68 J/m², against a bar of 0.45 and 0.60 for predicting no change"}}, "warnings": ["The film is perfectly ordered, and none of its elements is let gather at a face. Its contact angle is only formal."], "caution": "Some of these results are doubtful; see the notes after them.", "work_of_adhesion_J_per_m2": 1.25, "work_to_part_J_per_m2": 1.25, "work_to_part_before_sides_relax_J_per_m2": 2.57, "work_to_part_by_PET_MAD_J_per_m2": 0.97, "given_back_as_sides_relax_J_per_m2": {"film": 0.4, "ceramic": 0.92}, "contact_angle_degrees": 107, "metal_surface_energy_J_per_m2": 1.78, "ceramic_surface_energy_mean_of_both_faces_J_per_m2": 1.54, "first_layer_above_highest_ceramic_atom_angstrom": 1.87, "first_layer_to_nearest_ceramic_atom": {"N–O": {"least_angstrom": 2.57, "mean_angstrom": 2.84, "film_atoms": 10, "film_atoms_near_the_least": 6, "near_means_within_angstrom": 0.35}, "N–Y": {"least_angstrom": 2.44, "mean_angstrom": 3.5, "film_atoms": 10, "film_atoms_near_the_least": 2, "near_means_within_angstrom": 0.35}, "N–Si": {"least_angstrom": 1.72, "mean_angstrom": 3.46, "film_atoms": 10, "film_atoms_near_the_least": 1, "near_means_within_angstrom": 0.35}, "Ti–O": {"least_angstrom": 1.97, "mean_angstrom": 2.58, "film_atoms": 10, "film_atoms_near_the_least": 4, "near_means_within_angstrom": 0.35}, "Ti–Y": {"least_angstrom": 3.04, "mean_angstrom": 3.48, "film_atoms": 10, "film_atoms_near_the_least": 4, "near_means_within_angstrom": 0.35}, "Ti–Si": {"least_angstrom": 2.84, "mean_angstrom": 3.49, "film_atoms": 10, "film_atoms_near_the_least": 3, "near_means_within_angstrom": 0.35}}, "in_the_top_angstrom_of_a_cell_of_the_bare_face": "3 O, 1 Y and 1 Si", "area_angstrom2": 87.5, "film_principal_strains": [0.0497, -0.0664], "angle_as_laid_between_film_shortest_in_plane_bond_and_face_shortest_repeat_degrees": 45.6, "k_mesh": [5, 2, 1], "electron_barrier_with_HSE06_edges_eV": 1.7, "ceramic_HSE06_gap_on_its_mesh_eV": 6.62, "barrier_range_over_the_middle_atoms_eV": 0.95, "barrier_definition": "The bulk's HSE06 conduction edge, lined up on the electrostatic potential at the slab's middle atoms, less the slab's r²SCAN+rVV10 Fermi level. The range is the span of those atoms' line-ups. That span is between single sites of a thin, relaxed slab, and isn't the mean's error. In 173 test designs the innermost atoms alone moved the mean by at most about 0.25 eV.", "bulk_HSE06_and_r2SCAN_edges_seconds_on_16_CPUs": 20, "crystals": ["Y₂Si₂O₇ is indexed in C2/m, with a = 6.875 Å, b = 8.963 Å, c = 4.717 Å, β = 101.7°, as DFT relaxed it. It started from the Crystallography Open Database's entry 2013549, which PET-MAD relaxed first."], "structure_relaxed_by_PET_MAD": {"cell_angstrom": [[5.648, 0.0, 0.0], [-1.759, 15.489, 0.0], [0.0, 0.0, 27.901]], "elements": ["O", "O", "Y", "Y", "O", "O", "Si", "Si", "O", "O", "O", "O", "O", "O", "Si", "Si", "O", "O", "Y", "Y", "O", "O", "O", "O", "Y", "Y", "O", "O", "Si", "Si", "O", "O", "O", "O", "O", "O", "Si", "Si", "O", "O", "Y", "Y", "O", "O", "O", "O", "Y", "Y", "O", "O", "Si", "Si", "O", "O", "O", "O", "O", "O", "Si", "Si", "O", "O", "Y", "Y", "O", "O", "Ti", "Ti", "Ti", "Ti", "Ti", "Ti", "Ti", "Ti", "Ti", "Ti", "N", "N", "N", "N", "N", "N", "N", "N", "N", "N", "Ti", "Ti", "Ti", "Ti", "Ti", "Ti", "Ti", "Ti", "Ti", "Ti", "N", "N", "N", "N", "N", "N", "N", "N", "N", "N", "Ti", "Ti", "Ti", "Ti", "Ti", "Ti", "Ti", "Ti", "Ti", "Ti", "N", "N", "N", "N", "N", "N", "N", "N", "N", "N", "Ti", "Ti", "Ti", "Ti", "Ti", "Ti", "Ti", "Ti", "Ti", "Ti", "N", "N", "N", "N", "N", "N", "N", "N", "N", "N"], "positions_angstrom": [[1.172, 7.568, 5.5], [0.292, 15.313, 5.5], [1.743, 5.251, 6.072], [0.864, 12.995, 6.072], [0.054, 3.976, 5.797], [-0.826, 11.721, 5.797], [3.179, 0.519, 6.473], [2.3, 8.263, 6.473], [2.315, 14.664, 6.782], [3.194, 6.92, 6.782], [4.451, 1.606, 6.3], [3.572, 9.35, 6.3], [3.159, 3.855, 6.63], [2.28, 11.599, 6.63], [4.641, 3.266, 6.777], [3.761, 11.01, 6.777], [2.208, 1.176, 7.596], [1.328, 8.92, 7.596], [-0.486, 7.64, 7.173], [-1.365, 15.384, 7.173], [0.812, 6.021, 7.923], [-0.067, 13.765, 7.923], [5.217, 3.315, 8.317], [4.338, 11.06, 8.317], [1.426, 2.353, 9.202], [0.546, 10.097, 9.202], [5.523, 0.644, 9.217], [4.643, 8.388, 9.217], [1.464, 5.828, 9.404], [0.585, 13.572, 9.404], [2.34, 4.454, 9.479], [1.461, 12.198, 9.479], [2.429, 7.075, 9.834], [1.55, 14.82, 9.834], [3.434, 1.942, 10.256], [2.491, 9.707, 10.362], [4.29, 0.564, 10.248], [3.37, 8.308, 10.287], [0.224, 5.756, 10.492], [-0.667, 13.436, 10.41], [4.349, 4.013, 10.264], [3.44, 11.776, 10.387], [0.518, 2.856, 11.272], [-0.425, 10.586, 11.301], [4.912, 0.198, 11.703], [3.679, 8.069, 11.885], [-0.445, 6.497, 12.551], [-0.631, 14.388, 12.34], [3.441, 5.244, 11.79], [3.096, 12.738, 12.373], [1.214, 2.296, 12.623], [-0.179, 10.233, 12.878], [1.989, 0.875, 12.418], [0.373, 8.648, 13.034], [2.552, 3.164, 13.108], [1.073, 11.03, 13.589], [1.222, 5.43, 13.522], [1.223, 14.21, 13.725], [2.674, 4.824, 13.152], [2.583, 13.273, 13.807], [0.158, 2.135, 13.845], [-1.504, 10.599, 13.741], [3.975, 0.847, 13.534], [2.48, 9.281, 13.397], [3.836, 5.361, 14.14], [3.725, 14.503, 14.039], [4.139, 14.489, 16.03], [4.318, 17.545, 15.979], [4.609, 20.638, 16.072], [4.751, 23.654, 16.216], [4.922, 26.706, 15.909], [6.832, 14.346, 16.041], [7.134, 17.592, 16.274], [1.781, 20.641, 16.08], [1.952, 23.634, 16.253], [2.167, 26.679, 15.94], [2.753, 16.039, 15.974], [3.032, 19.066, 16.099], [3.289, 22.186, 16.053], [3.453, 25.168, 16.054], [5.375, 12.816, 15.964], [5.642, 15.977, 15.959], [5.867, 19.089, 16.022], [6.094, 22.161, 16.066], [6.273, 25.12, 15.845], [2.542, 12.695, 15.446], [2.584, 12.835, 18.248], [2.802, 15.934, 18.136], [3.051, 19.062, 18.189], [3.253, 22.131, 18.211], [3.467, 25.292, 18.161], [5.405, 12.832, 18.071], [5.606, 15.915, 18.124], [5.843, 19.074, 18.196], [6.067, 22.126, 18.204], [6.281, 25.278, 18.118], [4.095, 14.381, 18.131], [4.33, 17.494, 18.128], [4.556, 20.605, 18.142], [4.767, 23.705, 18.186], [4.977, 26.804, 18.076], [6.934, 14.371, 18.112], [7.15, 17.5, 18.201], [1.738, 20.601, 18.18], [1.939, 23.702, 18.196], [2.131, 26.806, 18.074], [4.118, 14.402, 20.289], [4.331, 17.5, 20.289], [4.544, 20.597, 20.289], [4.757, 23.695, 20.289], [4.97, 26.793, 20.289], [6.942, 14.402, 20.289], [7.155, 17.5, 20.289], [1.72, 20.597, 20.289], [1.933, 23.695, 20.289], [2.146, 26.793, 20.289], [2.813, 15.951, 20.289], [3.026, 19.048, 20.289], [3.239, 22.146, 20.289], [3.452, 25.244, 20.289], [5.424, 12.853, 20.289], [5.637, 15.951, 20.289], [5.85, 19.048, 20.289], [6.063, 22.146, 20.289], [6.276, 25.244, 20.289], [2.6, 12.853, 20.289], [2.6, 12.853, 22.401], [2.813, 15.951, 22.401], [3.026, 19.048, 22.401], [3.239, 22.146, 22.401], [3.452, 25.244, 22.401], [5.424, 12.853, 22.401], [5.637, 15.951, 22.401], [5.85, 19.048, 22.401], [6.063, 22.146, 22.401], [6.276, 25.244, 22.401], [4.118, 14.402, 22.401], [4.331, 17.5, 22.401], [4.544, 20.597, 22.401], [4.757, 23.695, 22.401], [4.97, 26.793, 22.401], [6.942, 14.402, 22.401], [7.155, 17.5, 22.401], [1.72, 20.597, 22.401], [1.933, 23.695, 22.401], [2.146, 26.793, 22.401]]}, "structure_relaxed_by_DFT": {"cell_angstrom": [[5.648, 0.0, 0.0], [-1.759, 15.489, 0.0], [0.0, 0.0, 27.901]], "elements": ["O", "O", "Y", "Y", "O", "O", "Si", "Si", "O", "O", "O", "O", "O", "O", "Si", "Si", "O", "O", "Y", "Y", "O", "O", "O", "O", "Y", "Y", "O", "O", "Si", "Si", "O", "O", "O", "O", "O", "O", "Si", "Si", "O", "O", "Y", "Y", "O", "O", "O", "O", "Y", "Y", "O", "O", "Si", "Si", "O", "O", "O", "O", "O", "O", "Si", "Si", "O", "O", "Y", "Y", "O", "O", "Ti", "Ti", "Ti", "Ti", "Ti", "Ti", "Ti", "Ti", "Ti", "Ti", "N", "N", "N", "N", "N", "N", "N", "N", "N", "N", "Ti", "Ti", "Ti", "Ti", "Ti", "Ti", "Ti", "Ti", "Ti", "Ti", "N", "N", "N", "N", "N", "N", "N", "N", "N", "N", "Ti", "Ti", "Ti", "Ti", "Ti", "Ti", "Ti", "Ti", "Ti", "Ti", "N", "N", "N", "N", "N", "N", "N", "N", "N", "N", "Ti", "Ti", "Ti", "Ti", "Ti", "Ti", "Ti", "Ti", "Ti", "Ti", "N", "N", "N", "N", "N", "N", "N", "N", "N", "N"], "positions_angstrom": [[1.172, 7.568, 5.5], [0.292, 15.313, 5.5], [1.743, 5.251, 6.072], [0.864, 12.995, 6.072], [0.054, 3.976, 5.797], [-0.826, 11.721, 5.797], [3.179, 0.519, 6.473], [2.3, 8.263, 6.473], [2.315, 14.664, 6.782], [3.194, 6.92, 6.782], [4.451, 1.606, 6.3], [3.572, 9.35, 6.3], [3.159, 3.855, 6.63], [2.28, 11.599, 6.63], [4.641, 3.266, 6.777], [3.761, 11.01, 6.777], [2.208, 1.176, 7.596], [1.328, 8.92, 7.596], [-0.486, 7.64, 7.173], [-1.365, 15.384, 7.173], [0.812, 6.021, 7.923], [-0.067, 13.765, 7.923], [5.217, 3.315, 8.317], [4.338, 11.06, 8.317], [1.426, 2.353, 9.202], [0.546, 10.097, 9.202], [5.523, 0.644, 9.217], [4.643, 8.388, 9.217], [1.464, 5.828, 9.404], [0.585, 13.572, 9.404], [2.34, 4.454, 9.479], [1.461, 12.198, 9.479], [2.429, 7.075, 9.834], [1.55, 14.82, 9.834], [3.434, 1.947, 10.227], [2.5, 9.706, 10.304], [4.287, 0.567, 10.256], [3.371, 8.31, 10.286], [0.217, 5.755, 10.481], [-0.68, 13.433, 10.391], [4.35, 4.019, 10.302], [3.439, 11.767, 10.421], [0.511, 2.846, 11.245], [-0.395, 10.587, 11.272], [4.916, 0.211, 11.699], [3.699, 8.089, 11.867], [-0.464, 6.52, 12.606], [-0.638, 14.381, 12.34], [3.411, 5.28, 11.766], [3.084, 12.743, 12.344], [1.205, 2.278, 12.6], [-0.148, 10.248, 12.863], [1.985, 0.863, 12.383], [0.395, 8.664, 13.022], [2.546, 3.16, 13.063], [1.099, 11.049, 13.577], [1.202, 5.405, 13.517], [1.202, 14.19, 13.693], [2.653, 4.82, 13.124], [2.562, 13.258, 13.784], [0.143, 2.13, 13.812], [-1.485, 10.635, 13.692], [3.966, 0.825, 13.551], [2.517, 9.282, 13.436], [3.829, 5.328, 14.106], [3.701, 14.496, 14.006], [4.142, 14.506, 16.003], [4.329, 17.534, 15.941], [4.632, 20.642, 16.028], [4.746, 23.653, 16.13], [4.948, 26.703, 15.883], [6.825, 14.325, 16.022], [7.138, 17.591, 16.221], [1.798, 20.626, 16.048], [1.943, 23.621, 16.165], [2.186, 26.693, 15.931], [2.762, 16.03, 15.945], [3.039, 19.055, 16.09], [3.292, 22.171, 16.005], [3.46, 25.177, 16.02], [5.374, 12.816, 15.964], [5.647, 15.969, 15.914], [5.874, 19.08, 15.997], [6.093, 22.14, 16.057], [6.277, 25.15, 15.844], [2.544, 12.684, 15.41], [2.579, 12.829, 18.215], [2.82, 15.947, 18.092], [3.063, 19.067, 18.157], [3.255, 22.127, 18.17], [3.472, 25.284, 18.12], [5.4, 12.824, 18.044], [5.616, 15.912, 18.079], [5.847, 19.075, 18.147], [6.075, 22.123, 18.166], [6.288, 25.276, 18.047], [4.093, 14.375, 18.09], [4.339, 17.496, 18.09], [4.562, 20.606, 18.103], [4.768, 23.696, 18.117], [4.975, 26.8, 18.058], [6.942, 14.374, 18.082], [7.153, 17.5, 18.155], [1.739, 20.597, 18.141], [1.941, 23.698, 18.13], [2.135, 26.8, 18.046], [4.121, 14.4, 20.242], [4.334, 17.497, 20.242], [4.547, 20.595, 20.242], [4.76, 23.693, 20.242], [4.973, 26.79, 20.242], [6.945, 14.4, 20.242], [7.158, 17.497, 20.242], [1.723, 20.595, 20.242], [1.936, 23.693, 20.242], [2.149, 26.79, 20.242], [2.815, 15.948, 20.242], [3.028, 19.046, 20.242], [3.241, 22.144, 20.242], [3.454, 25.242, 20.242], [5.426, 12.851, 20.242], [5.639, 15.948, 20.242], [5.852, 19.046, 20.242], [6.065, 22.144, 20.242], [6.278, 25.242, 20.242], [2.602, 12.851, 20.242], [2.602, 12.851, 22.355], [2.815, 15.948, 22.355], [3.028, 19.046, 22.355], [3.241, 22.144, 22.355], [3.454, 25.242, 22.355], [5.426, 12.851, 22.355], [5.639, 15.948, 22.355], [5.852, 19.046, 22.355], [6.065, 22.144, 22.355], [6.278, 25.242, 22.355], [4.121, 14.4, 22.355], [4.334, 17.497, 22.355], [4.547, 20.595, 22.355], [4.76, 23.693, 22.355], [4.973, 26.79, 22.355], [6.945, 14.4, 22.355], [7.158, 17.497, 22.355], [1.723, 20.595, 22.355], [1.936, 23.693, 22.355], [2.149, 26.79, 22.355]]}, "notes_on_the_results": {"warnings": ["The first layer has been pulled out of shape. For 1 of its 10 N, the nearest atom of the film's other layers is 2.81 Å away, against 2.11 Å as it was laid. Parting the film just behind that layer wasn't calculated."]}, "run_times": ["search of a film's placings with PET-MAD (146 atoms): 192 s on 16 vCPUs (AMD EPYC).", "r²SCAN+rVV10 relaxation of a slab, 6 runs (66 to 146 atoms): 42 to 1,562 s each on 16 vCPUs (AMD EPYC, Intel Xeon).", "r²SCAN+rVV10 levels of a slab (146 atoms): 75 s on 16 vCPUs (AMD EPYC)."]}